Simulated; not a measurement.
{"formula": "CrSnF4", "space_group": "C2/c", "property": "refractive index and optical absorption", "method": {"name": "r²SCAN+U by independent particles, moved to HSE06's gap, without excitons, local fields, phonons or spin–orbit coupling", "program": "dft", "known_error": "We have no test on magnets, and in our tests on 54 other crystals with direct gaps over 1.2 eV, it missed the refractive index measured below the gap by 3% on average."}, "notes": ["In a magnet one shift for all transitions is crude, and those within an ion's own shell, which colour many such crystals, are missing.", "The onsets share the error of HSE06's gap. In our tests on 44 magnetic insulators of 3d metals, HSE06 missed the measured gap, mostly an edge of absorption, by 0.7 eV on average, and was usually too wide.", "The remaining notes are on the crystal's structure and ground state.", "In our tests on five chlorides and bromides, the gap in r²SCAN with a U was up to 1.5 eV too narrow. We have tested no fluoride, whose gap may be several eV too narrow.", "r²SCAN+U can choose the wrong magnetic order, or give one to a crystal that really has none."], "values": {"refractive_index_at_long_wavelengths": 1.77, "electronic_permittivity": 3.14, "refractive_index_at_589_nm": 1.83, "refractive_index_at_589_nm_by_polarisation": {"along b": 1.78, "at 32° from a": 1.79, "at 11° from c": 1.9}, "birefringence_at_long_wavelengths": 0.099, "birefringence_at_589_nm": 0.121, "abbe_number": 17, "onset_of_direct_absorption_at_1_per_μm_eV": 3.15, "onset_above_band_gap_eV": 0.29, "onset_of_direct_absorption_at_10_per_μm_eV": 4.89, "direct_absorption_at_589_nm_per_μm": 0, "efficiency_of_an_ideal_solar_cell_0.5_μm_thick_by_direct_absorption_percent": 3.0}, "structure": {"cell": {"a": 14.036, "b": 4.958, "c": 5.358, "beta": 111.41}, "sites": [["Cr", "4c", 0.25, 0.25, 0], ["Sn", "4e", 0, 0.2471, 0.25], ["F", "8f", 0.0855, 0.072, 0.9926], ["F", "8f", 0.1969, 0.4381, 0.6484]], "relaxed_in": "r²SCAN+U (U = 1 eV on Cr)", "starting_structure": "a calculated one from the Alexandria database"}, "ground_state": {"method": "r²SCAN+U", "program": "dft", "energy_above_hull_meV_per_atom": 81, "magnetic_order": "antiferromagnetic"}, "notes_on_the_results": {"notes": ["Every transition is moved up by 1.15 eV, which makes the least direct gap 2.86 eV, as in HSE06. That is also its band gap.", "The transition across r²SCAN+U's least direct gap is forbidden or nearly so: its Kane energy 2|p|²/m is under 0.01 eV. The first transition at that point whose mean Kane energy is 1 eV or more lies 2.01 eV higher.", "Some polarisation reaches 1 per μm at 3.10 eV, and at 3.28 eV all of them do, a spread of 0.17 eV. The first polarisation lies at 20° from a and the last at 32° from c, 80° apart.", "Up to 10 eV, the mean ε₂, smoothed, has peaks of 0.79 at 3.4 eV, 2.7 at 6.0 eV and 4.9 at 7.9 eV.", "Sunlight (AM1.5G) offers 2.7 mA/cm² above the band gap of 2.86 eV, of which a film 500 nm thick on a mirror, with no reflection at its front, absorbs 1.3. With only the radiative loss of a perfect absorber with that gap, a film's efficiency would be 3.0%.", "The remaining notes are on the crystal's structure and ground state.", "The crystal's relaxation began in space group P-1 with 12 atoms in the primitive cell, and ended within 0.03 Å of the higher symmetry of space group C2/c."]}, "run_times": {"this_property": ["HSE06 single point with band energies (24 atoms, 30 k-points, bands at 8 k-points, spin-polarised): 63 s on 16 vCPUs (AMD EPYC).", "r²SCAN+U single point with independent-particle optics, 2 runs (24 atoms, 120 k-points, spin-polarised): 55 s (1 k-point for the optics, 55 empty bands) and 38 min (94 empty bands) on 16 vCPUs (AMD EPYC).", "Together these used 11 vCPU-hours."]}}